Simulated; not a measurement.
{"formula": "Eu2B5O9(OH)·H2O", "space_group": "P1", "property": "effective masses", "method": {"name": "r²SCAN without spin–orbit coupling or phonons, as the bare bands' conductivity masses, averaged over each edge's carriers at 300 K", "program": "The DFT code and BoltzTraP2 26.3.1", "known_error": "We have no test on magnets or on bands as narrow as its holes', whose masses depend strongly on the functional, and whose real carriers often hop as small polarons."}, "notes": ["A carrier's mass is the harmonic mean over directions.", "The distance to the next band is the least at one k-point, among the states within 0.1 eV of the edge.", "A density-of-states mass is that of one band with both spins which would hold as many carriers.", "Spin–orbit coupling on its heavy atoms can change the masses markedly.", "The moments are held in their order, which a real crystal may have lost at 300 K. Another order, even of nearly the same energy, can halve or double a heavy mass.", "Values are capped at 50 mₑ. A heavier mass is only rough, and the interpolation's noise can make it far too light.", "r²SCAN puts europium's filled 4f states too high, so the holes here may be theirs where a real crystal's aren't.", "Coordinates of k are in the reciprocal axes of the conventional cell.", "The remaining notes are on the crystal's structure and ground state.", "r²SCAN can make the volume of a compound of divalent Eu 5% too small.", "r²SCAN puts europium's filled 4f states too high, so the real gap may be much wider than r²SCAN's.", "r²SCAN can choose the wrong magnetic order, or give one to a crystal that really has none."], "caution": "Some of these results are doubtful; see the notes after them.", "values": {"electron_mass_mₑ": 0.59, "electron_masses_by_direction_mₑ": {"at 24° from [10−1]": 0.54, "at 23° from [01−1]": 0.57, "at 17° from a": 0.67}, "electron_density_of_states_mass_mₑ": 0.37, "effective_density_of_conduction_states_at_300_K_per_cm3": 5.6e+18, "conduction_bottom_at": "Γ", "distance_to_the_next_conduction_band_of_its_spin_eV": 1.06, "distance_to_the_conduction_bottom_of_the_other_spin_eV": 0.18, "hole_mass_mₑ": "over 50", "hole_masses_by_direction_mₑ": {"at 10° from [01−1]": "over 50", "at 14° from [011]": "over 50", "at 10° from the normal to the bc plane": "over 50"}, "hole_density_of_states_mass_mₑ": "over 50", "valence_top_at": "zone-boundary point k = (0, 0.5, 0.5)", "distance_to_the_next_valence_band_of_its_spin_eV": 0.0, "distance_to_the_valence_top_of_the_other_spin_eV": "over 3"}, "structure": {"cell": {"a": 6.382, "b": 6.495, "c": 6.518, "alpha": 76.21, "beta": 60.87, "gamma": 61.37}, "sites": [["Eu", "1a", 0, 0, 0], ["Eu", "1a", 0.1779, 0.3902, 0.4174], ["H", "1a", 0.0551, 0.9184, 0.482], ["H", "1a", 0.3679, 0.8808, 0.5023], ["H", "1a", 0.7849, 0.9036, 0.5413], ["B", "1a", 0.3381, 0.3454, 0.9241], ["B", "1a", 0.5766, 0.4388, 0.5127], ["B", "1a", 0.5856, 0.5852, 0.8292], ["B", "1a", 0.5914, 0.9035, 0.9786], ["B", "1a", 0.8282, 0.4929, 0.0716], ["O", "1a", 0.0825, 0.3414, 0.0751], ["O", "1a", 0.1851, 0.996, 0.5615], ["O", "1a", 0.3483, 0.5463, 0.9753], ["O", "1a", 0.4113, 0.3394, 0.6737], ["O", "1a", 0.5031, 0.8384, 0.8621], ["O", "1a", 0.5341, 0.1324, 0.9942], ["O", "1a", 0.6295, 0.4256, 0.2851], ["O", "1a", 0.6716, 0.5498, 0.5765], ["O", "1a", 0.7572, 0.744, 0.0756], ["O", "1a", 0.8202, 0.4409, 0.87], ["O", "1a", 0.9676, 0.8568, 0.4243]], "relaxed_in": "r²SCAN", "starting_structure": "a guess, made by putting other elements into another crystal's structure, and relaxing or resizing it with learned potentials"}, "ground_state": {"method": "r²SCAN", "program": "dft", "energy_above_hull_meV_per_atom": 7, "magnetic_order": "ferromagnetic", "kind_of_order_is_decided_in_this_method": false}, "notes_on_the_results": {"notes": ["Holes, whose edge lies at the zone-boundary point k = (0, 0.5, 0.5): 330 mₑ at 10° from [01−1], 1200 at 14° from [011] and 1800 at 10° from the normal to the bc plane, with a harmonic mean of 670. Their density-of-states mass, that of one band with both spins which would hold as many carriers as all their valleys do, is 52 mₑ. At the edge's own wavevector, the next band of its spin lies 0.01 eV lower. Among the states within 0.1 eV of the edge, that vertical distance falls to zero. The other spin's edge lies about 5.18 eV lower.", "The gap of these bands, 0.85 eV, is well under HSE06's, 3.09, so their edges may be other states than the real ones, or have other shapes.", "The remaining notes are on the crystal's structure and ground state.", "Going by its formulas, the lowest mixture of competing phases holds more trivalent Eu than the crystal does. r²SCAN binds that ion too weakly, and so puts the crystal too low against that mixture.", "The magnetic order is undecided, since the lowest states are too close to rank with confidence.", "The gap depends on the order: in r²SCAN and on the same k-points, another state, with opposed spins and no net moment, has a gap that is 0.09 eV wider."]}, "run_times": {"this_property": ["r²SCAN single point with band energies, 5 runs (21 atoms, 216 k-points, spin-polarised): from 43 s (bands at 150 k-points) to 2.5 min (bands at 320 k-points) on 16 vCPUs, summing to 6.9 min.", "BoltzTraP2, band interpolation and Boltzmann transport (21 atoms, 16 bands, 518 irreducible k-points): 14 s on 4 vCPUs (AMD EPYC).", "Together these used 1.9 vCPU-hours."]}}